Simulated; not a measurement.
{"formula": "TlSrPS4", "space_group": "Pnma", "property": "electronic permittivity and Born charges", "method": {"name": "HSE06 perturbation theory, with the ions held, on the structure from r²SCAN+rVV10", "program": "dft", "known_error": "In our tests of HSE06 on 19 crystals without moments, the electronic permittivity was typically 2% from the measured one, and at worst 35% too low."}, "notes": ["The indices and the reflectance, at normal incidence, hold well below the gap and above the vibrations, and the polarisability is by Clausius and Mossotti's relation. A single permittivity is a mean over directions, and the single index and the reflectance follow from the mean electronic permittivity. The principal indices are listed lowest first, and the birefringence is their spread.", "Tensors have x along a and y in the plane of a and b, and a Born tensor is that of the atom at its site's listed position, with a row for each direction of the field. An element's sites are numbered in the structure's order.", "The structure's stability wasn't tested in HSE06.", "The values leave out spin–orbit coupling.", "The remaining notes are on the crystal's structure and ground state.", "The gap in r²SCAN+rVV10 is typically 20 to 30% too narrow, by our tests.", "With spin–orbit coupling a gap in r²SCAN+rVV10 is usually too narrow, so it needn't be nearer the real one than the gap without."], "caution": "Some of these results are doubtful; see the notes after them.", "values": {"electronic_permittivity": 4.88, "refractive_index": 2.21, "principal_refractive_indices": [2.143, 2.241, 2.244], "birefringence": 0.102, "reflectance_below_the_gap": 0.142, "electronic_polarisability_Å3_per_formula_unit": 23.9, "electronic_permittivity_tensor": [[4.59, 0, 0], [0, 5.02, 0], [0, 0, 5.04]], "born_charges_e": [{"site": "Tl", "mean": 2.03, "tensor": [[1.54, 0, -0.26], [0, 2.35, 0], [-0.09, 0, 2.21]]}, {"site": "Sr", "mean": 2.41, "tensor": [[2.55, 0, 0.35], [0, 2.39, 0], [0.22, 0, 2.3]]}, {"site": "P", "mean": 2.46, "tensor": [[2.4, 0, 0.18], [0, 2.44, 0], [0, 0, 2.55]]}, {"site": "S1", "mean": -1.64, "tensor": [[-1.59, 0, -0.45], [0, -1.36, 0], [-0.49, 0, -1.96]]}, {"site": "S2", "mean": -1.74, "tensor": [[-1.75, 0, 0.27], [0, -1.6, 0], [0.49, 0, -1.85]]}, {"site": "S3", "mean": -1.77, "tensor": [[-1.57, -0.14, 0.06], [-0.12, -2.11, -0.24], [0.18, -0.13, -1.62]]}]}, "structure": {"cell": {"a": 12.415, "b": 6.585, "c": 8.667}, "sites": [["Tl", "4c", 0.1057, 0.25, 0.1256], ["Sr", "4c", 0.1373, 0.25, 0.6094], ["P", "4c", 0.3486, 0.25, 0.8754], ["S", "4c", 0.432, 0.25, 0.0786], ["S", "4c", 0.4452, 0.25, 0.6853], ["S", "8d", 0.2489, 0.0019, 0.8655]], "relaxed_in": "r²SCAN+rVV10", "starting_structure": "a measured one from the Crystallography Open Database"}, "ground_state": {"method": "r²SCAN+rVV10", "program": "dft", "energy_above_hull_meV_per_atom": 0, "magnetic_order": "none"}, "notes_on_the_results": {"notes": ["Those differ slightly, which adds to the error of any difference between the runs, and can by itself fail a check.", "The field's k-mesh was a little too coarse. So HSE06's response is corrected by two thirds of the change that r²SCAN shows from that mesh to a converged one, since HSE06's electronic permittivity changed by about that share in our tests. Uncorrected, the mean electronic permittivity is 4.79."]}, "run_times": {"this_property": ["HSE06 single point (28 atoms, 8 k-points): 49 s on 16 vCPUs (Intel Xeon).", "HSE06 DFPT permittivity and Born charges with their ground state (28 atoms, 8 k-points): 35 min on 32 vCPUs (Intel Xeon).", "r²SCAN DFPT permittivity and Born charges with their ground state (28 atoms, 8 k-points): 68 s on 16 vCPUs (AMD EPYC).", "r²SCAN DFPT permittivity and Born charges with their ground state (28 atoms, 24 k-points, further k-points of its own for the field's response): 80 s on 16 vCPUs (AMD EPYC).", "Together these used 19 vCPU-hours."]}}